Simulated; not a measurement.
{"formula": "Sr2Zn2Sb3", "space_group": "C2/m", "property": "Mössbauer parameters", "of": {"nucleus": "121Sb"}, "method": {"name": "r²SCAN+rVV10", "program": "dft", "known_error": "In our tests its isomer shifts missed 16 measured ones by 0.5 mm/s on average, and its quadrupole couplings missed 83 measured ones of various elements, three of them Sb's, by 10% in the median."}, "notes": ["The parameters are for atoms at rest. Velocities are for the γ ray of 37.13 keV. The coupling is eQVzz, for the ground level's tabulated quadrupole moment Q of −543 mb (Stone, IAEA, INDC(NDS)-0833, 2021). A site's number counts its element's sites in the structure's order.", "The isomer shift is against InSb, from the density at the nucleus by a straight line that is fitted to the measured shifts of 16 sites. In our tests that line put InSb itself at +0.47 mm/s, and not at zero. How well it ranks similar crystals hasn't been tested.", "Spin–orbit coupling is left out, which can move the gradients at and beside Sb. In our tests it moved some heavy elements' by next to nothing, and Bi's in Bi₂Se₃ by over half.", "The remaining notes are on the crystal's structure and ground state.", "The ground state's two gaps alone don't show whether spin–orbit coupling has inverted the bands."], "caution": "The crystal's structure or ground state is in some doubt; see the notes after the results.", "values": {"sites": {"Sb1": {"isomer_shift_mm_per_s": 1.23, "quadrupole_coupling_mm_per_s": 3.29, "Vzz_1e21_V_per_m2": -7.51, "asymmetry": 0.51, "Vzz_axis": "towards a neighbouring Zn"}, "Sb2": {"isomer_shift_mm_per_s": 0.99, "quadrupole_coupling_mm_per_s": 4.05, "Vzz_1e21_V_per_m2": -9.23, "asymmetry": 0.78, "Vzz_axis": "along c"}, "Sb3": {"isomer_shift_mm_per_s": 0.58, "quadrupole_coupling_mm_per_s": -17.29, "Vzz_1e21_V_per_m2": 39.4, "asymmetry": 0.65, "Vzz_axis": "towards a neighbouring Sb"}}, "mean_isomer_shift_mm_per_s": 0.93}, "structure": {"cell": {"a": 17.222, "b": 4.567, "c": 12.651, "beta": 126.65}, "sites": [["Sr", "4i", 0.1003, 0, 0.4426], ["Sr", "4i", 0.2384, 0, 0.8426], ["Zn", "4i", 0.0924, 0, 0.154], ["Zn", "4i", 0.4611, 0, 0.1914], ["Sb", "4i", 0.1068, 0, 0.9535], ["Sb", "4i", 0.3453, 0, 0.6989], ["Sb", "4i", 0.4162, 0, 0.3673]], "relaxed_in": "r²SCAN+rVV10", "starting_structure": "a calculated one, made by putting other elements into a structure from the Materials Project or the Crystallography Open Database and relaxing it with the learned potential PET-OMat"}, "ground_state": {"method": "r²SCAN+rVV10", "program": "dft", "energy_above_hull_meV_per_atom": 0, "magnetic_order": "none"}, "notes_on_the_results": {"notes": ["By Löwdin's projections, Sb1's valence shell holds 1.62 s and 4.34 p electrons, of which the p orbital along the axis of Vzz holds 1.50 electrons, and the two across it 1.42 each on average; Sb2's valence shell holds 1.60 s and 4.25 p electrons, of which the p orbital along the axis of Vzz holds 1.45 electrons, and the two across it 1.40 each on average; Sb3's valence shell holds 1.54 s and 3.83 p electrons, of which the p orbital along the axis of Vzz holds 0.98 electrons, and the two across it 1.43 each on average. These counts move charge from anions to cations, so they compare only between sites with like neighbours, and to about 0.03 electron. In our tests such counts followed large changes of a gradient, but not always those of about 10%. In a few test crystals an s electron was worth about −19 mm/s of shift, and a p electron +1.", "The remaining notes are on the crystal's structure and ground state.", "In r²SCAN+rVV10, a gap as narrow as this crystal's is often half the real one, or less."]}, "run_times": {"this_property": ["r²SCAN+rVV10 single point with electric field gradients (14 atoms, 108 k-points): 16 s on 16 vCPUs (AMD EPYC).", "r²SCAN+rVV10 single point (14 atoms, 108 k-points): 21 s on 16 vCPUs (AMD EPYC).", "Together these used 9.9 vCPU-minutes."]}}